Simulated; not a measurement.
{"formula": "Sc3SbS", "space_group": "C2/c", "property": "Mössbauer parameters", "of": {"nucleus": "121Sb"}, "method": {"name": "r²SCAN", "program": "dft", "known_error": "In our tests its isomer shifts missed 16 measured ones by 0.5 mm/s on average, and its quadrupole couplings missed 83 measured ones of various elements, three of them Sb's, by 10% in the median."}, "notes": ["The parameters are for atoms at rest. Velocities are for the γ ray of 37.13 keV. The coupling is eQVzz, for the ground level's tabulated quadrupole moment Q of −543 mb (Stone, IAEA, INDC(NDS)-0833, 2021).", "The isomer shift is against InSb, from the density at the nucleus by a straight line that is fitted to the measured shifts of 16 sites. In our tests that line put InSb itself at +0.47 mm/s, and not at zero. How well it ranks similar crystals hasn't been tested.", "Spin–orbit coupling is left out, which can move the gradients at and beside Sb. In our tests it moved some heavy elements' by next to nothing, and Bi's in Bi₂Se₃ by over half."], "values": {"sites": {"Sb": {"isomer_shift_mm_per_s": 1.34, "quadrupole_coupling_mm_per_s": -4.36, "Vzz_1e21_V_per_m2": 9.94, "asymmetry": 0.21, "Vzz_axis": "at 73° to its shortest bond (to Sc)"}}}, "structure": {"cell": {"a": 11.005, "b": 13.105, "c": 6.112, "beta": 97.4}, "sites": [["Sc", "8f", 0.1009, 0.1436, 0.0412], ["Sc", "8f", 0.1301, 0.2956, 0.6264], ["Sc", "8f", 0.135, 0.428, 0.1156], ["Sb", "8f", 0.1684, 0.0814, 0.52], ["S", "4e", 0, 0.2902, 0.25], ["S", "4e", 0, 0.5632, 0.25]], "relaxed_in": "r²SCAN", "starting_structure": "a calculated one from the Alexandria database"}, "ground_state": {"method": "r²SCAN", "program": "dft", "energy_above_hull_meV_per_atom": 117, "magnetic_order": "none"}, "notes_on_the_results": {"notes": ["By Löwdin's projections, Sb's valence shell holds 1.61 s and 4.07 p electrons, of which the p orbital along the axis of Vzz holds 1.31 electrons, and the two across it 1.38 each on average. These counts move charge from anions to cations, so they compare only between sites with like neighbours, and to about 0.03 electron. In our tests an imbalance of under 0.2 electron followed the gradient poorly. In a few test crystals an s electron was worth about −19 mm/s of shift, and a p electron +1."]}, "run_times": {"this_property": ["r²SCAN single point with electric field gradients, 2 runs (20 atoms): 22 s (224 k-points) and 39 s (480 k-points) on 16 vCPUs (AMD EPYC).", "r²SCAN single point (20 atoms, 224 k-points): 38 s on 16 vCPUs (AMD EPYC).", "Together these used 26 vCPU-minutes."]}}